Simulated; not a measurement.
{"formula": "TiGe2O6", "space_group": "C2/c", "property": "lattice thermal conductivity", "of": {"temperature_K": 600}, "method": {"name": "the phonons' Boltzmann equation with three-phonon, four-phonon and isotope scattering, and wave-like tunnelling between branches, on forces from r²SCAN", "program": "The DFT code, phono3py 4.13 and FourPhonon 1.3, with our own scripts for the force constants", "known_error": "In our test of r²SCAN near 300 K on 7 crystals with such strongly damped phonons, it was typically a factor of 1.4 from the measured value, and mostly too low."}, "notes": ["The crystal is taken as perfectly ordered, and any mixing of its elements on one kind of site, as in a solid solution, would usually lower the conductivity, and greatly if their masses differ widely.", "The conductivity is a mean over directions, for the perfect lattice as it is at 0 K, whether or not that survives to this temperature.", "The force constants were fitted to the forces in 78 randomly displaced supercells, with Born charges found by perturbation theory with r²SCAN.", "The strongest bonds set the cubic forces' share, which says little of a loosely held atom.", "The carriers' medians are weighted by the heat that each mode carries, and that of the free path needn't be the product of the other two. These medians follow whichever modes still carry the heat, so more scattering can raise them.", "Branches are counted from the lowest at each wavevector.", "The phonons' mesh has 350 wavevectors, and a listed mode's share of the heat is that of all its equivalent wavevectors together. The modes nearest Γ also stand for the longer waves that the mesh misses, so their shares, and those of the lowest frequencies, depend on the mesh. The four-phonon rates are sampled at random, so the lifetime and share of a mode that is scattered mostly that way can be far off.", "Tunnelling between branches is in the conductivity, and is left out of the shares of the heat and of the medians.", "An element's sites are numbered in the order in which the structure lists them.", "Wavevectors q are in the reciprocal axes of the conventional cell.", "The remaining notes are on the crystal's structure and ground state.", "In a wide-gap oxide of Ti, V, Nb, Ta, Mo or W, the gap in r²SCAN is typically 0 to 15% below the measured edge of absorption, by our tests."], "caution": "Some of these results are doubtful; see the notes after them.", "values": {"conductivity_W_per_m_K": 1.8, "conductivity_by_axis_W_per_m_K": {"a": 1.5, "b": 1.5, "c": 2.4}, "principal_conductivities_W_per_m_K": [1.4, 1.5, 2.4], "isotopically_pure_conductivity_W_per_m_K": 1.8, "conductivity_in_100_nm_grains_W_per_m_K": 1.7, "conductivity_by_axis_within_one_100_nm_grain_W_per_m_K": {"a": 1.4, "b": 1.5, "c": 2.3}, "frequency_below_which_heat_is_carried_in_100_nm_grains_cm-1": {"50%": 123, "90%": 499}, "percent_of_heat_by_the_lowest_three_branches_in_100_nm_grains": 36, "lattice_thermal_diffusivity_mm2_per_s": 0.61, "isochoric_heat_capacity_MJ_per_m3_K": 2.89, "heat_carriers": {"median_free_path_nm": 1.7, "median_speed_km_per_s": 2.5, "median_lifetime_ps": 0.76, "percent_of_heat_capacity_that_carries_half_the_heat": 5.1}, "frequency_below_which_heat_is_carried_cm-1": {"50%": 109, "90%": 492}, "percent_of_heat_by_frequency_cm-1": {"0 to 100": 47, "100 to 200": 26, "200 to 300": 10, "300 to 400": 4, "400 to 500": 3, "500 to 600": 2, "600 to 700": 1, "700 to 800": 2, "over 800": 4}, "percent_of_heat_by_branch": {"1": 13, "2": 16, "3": 9, "4": 8, "5": 5, "6": 4, "7 to 54": 44}, "modes_that_carry_the_most_heat": [{"branch": 2, "at": "q = (0, 0, 1/7)", "equivalent_wavevectors": 2, "frequency_cm-1": 33, "speed_km_per_s": 3.6, "lifetime_ps": 12, "percent_of_heat": 3.2}, {"branch": 3, "at": "q = (0, 1/5, 0)", "equivalent_wavevectors": 2, "frequency_cm-1": 44, "speed_km_per_s": 5.5, "lifetime_ps": 4.7, "percent_of_heat": 2.4}, {"branch": 1, "at": "q = (1/5, 0, 0)", "equivalent_wavevectors": 2, "frequency_cm-1": 24, "speed_km_per_s": 3.4, "lifetime_ps": 14, "percent_of_heat": 2.4}, {"branch": 1, "at": "q = (1/5, 1/5, 0)", "equivalent_wavevectors": 4, "frequency_cm-1": 33, "speed_km_per_s": 3.2, "lifetime_ps": 6.3, "percent_of_heat": 1.9}, {"branch": 4, "at": "q = (0, 1/5, 1/7)", "equivalent_wavevectors": 4, "frequency_cm-1": 71, "speed_km_per_s": 4.8, "lifetime_ps": 2.1, "percent_of_heat": 1.6}, {"branch": 4, "at": "q = (1/5, 1/5, −1/7)", "equivalent_wavevectors": 4, "frequency_cm-1": 72, "speed_km_per_s": 4.7, "lifetime_ps": 1.7, "percent_of_heat": 1.2}, {"branch": 2, "at": "q = (0, 1/5, 1/7)", "equivalent_wavevectors": 4, "frequency_cm-1": 44, "speed_km_per_s": 3.7, "lifetime_ps": 2.8, "percent_of_heat": 1.2}, {"branch": 2, "at": "q = (1/5, 0, −1/7)", "equivalent_wavevectors": 2, "frequency_cm-1": 38, "speed_km_per_s": 3.6, "lifetime_ps": 2.8, "percent_of_heat": 0.7}], "heat_capacity_weighted_anharmonic_linewidth_percent_of_frequency": 6.5, "that_linewidth_without_four_phonon_scattering_percent": 3.9, "cubic_forces_at_classical_thermal_displacements_percent_of_harmonic": 20, "four_phonon_percent_of_heat_carrying_phonons_scattering": 42, "tunnelling_percent_of_conductivity": 40}, "structure": {"cell": {"a": 9.968, "b": 8.891, "c": 5.554, "beta": 109.84}, "sites": [["Ti", "4e", 0, 0.1019, 0.25], ["Ge", "8f", 0.2049, 0.4139, 0.2571], ["O", "8f", 0.1076, 0.0681, 0.6252], ["O", "8f", 0.1345, 0.4768, 0.9442], ["O", "8f", 0.1418, 0.23, 0.2447]], "relaxed_in": "r²SCAN", "starting_structure": "a calculated one from the Materials Project"}, "ground_state": {"method": "r²SCAN", "program": "dft", "energy_above_hull_meV_per_atom": 51, "magnetic_order": "none"}, "notes_on_the_results": {"notes": ["The direction of the lowest principal value lies 3° from the normal to b and c.", "The conductivity would be 76% higher without four-phonon scattering, and 1% lower in the relaxation-time approximation.", "Our own correction for the longest sound waves, which phono3py's mesh samples poorly, gives 5% of the conductivity.", "The grains' walls are taken to scatter every phonon. The conductivity in grains includes 0.71 W/(m K) of tunnelling, which was calculated again with the walls' scattering added to the modes' widths. The values by axis within one grain include tunnelling.", "Tunnelling isn't calculated again for the mean values without four-phonon scattering and with one isotope of each element, but is held at 0.71 W/(m K).", "By the fitted force constants, the lowest optical mode at Γ is 63 cm⁻¹, moving the atoms mostly along b, with 59% of its kinetic energy on Ge and 38% on O (23% on O3 and 14% on O2); and the lowest mode of the waves that double the cell, at the zone-boundary point q = (1, 0, 0), is 20 cm⁻¹, with 53% of its kinetic energy on O (29% on O3 and 20% on O2) and 47% on Ge. Under 40 cm⁻¹ the fit can be off by tens of cm⁻¹, and can hide a weak instability. A mode can be low because its atoms are heavy, so these shares needn't show which atom is held most loosely.", "At 600 K its phonons are strongly damped. Heat then also shifts their frequencies, which is left out, and can change the value by a third or more.", "A separate calculation of its harmonic spectrum, by frozen waves, found no imaginary mode at its own wavevectors.", "The remaining notes are on the crystal's structure and ground state.", "The crystal's relaxation began in space group P2_1/c with 36 atoms in the primitive cell, and ended within 0.03 Å of the higher symmetry of space group C2/c."]}, "run_times": {"this_property": ["Drawing of randomly displaced supercells: 2 s on 4 vCPUs (AMD EPYC).", "r²SCAN single point, 74 runs: from 6 s (90 atoms, 4 k-points) to 36 s (90 atoms, 6 k-points) on 16 vCPUs, summing to 20 min.", "r²SCAN single point, 8 runs: from 23 s (54 atoms, 6 k-points) to 34 s (90 atoms, 2 k-points) on 4 vCPUs (Intel Xeon), summing to 3.9 min.", "r²SCAN DFPT permittivity and Born charges with their ground state (18 atoms, 36 k-points, further k-points of its own for the field's response): 19 s on 16 vCPUs (Intel Xeon).", "phono3py and FourPhonon, phonon Boltzmann transport with three-phonon scattering and randomly sampled four-phonon processes, after a fit of force constants to given forces (18 atoms, 350 three-phonon q-points): 4.8 min on 16 vCPUs (AMD EPYC).", "Together these used 7.0 vCPU-hours."]}}